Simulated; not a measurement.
{"formula": "Ba2BiV3O11", "space_group": "P2_1/c", "property": "elastic stiffness", "method": {"name": "r²SCAN, from the stresses under strains of about 1% with the atoms relaxed, at 0 K", "program": "dft", "known_error": "In our tests of r²SCAN on semiconductors and insulators without moments, the bulk modulus was typically 6% from the measured one (167 crystals), and the shear modulus 4%, mostly too high (57)."}, "notes": ["The constants are the independent ones, in Voigt's notation, with x along a and y in the plane of a and b.", "The first three moduli are a polycrystal's, as Hill's means of Reuss's and Voigt's bounds, and they give the sound speeds and the Debye temperature. The hydrostatic bulk modulus is a single crystal's, in the limit of zero pressure. The minimum conductivity is Cahill's estimate of what vibrations alone would carry in the same solid fully disordered, at high temperature, and isn't the crystal's.", "An elastically stable crystal can still have unstable vibrations.", "The values leave out spin–orbit coupling.", "The remaining notes are on the crystal's structure and ground state.", "With spin–orbit coupling a gap in r²SCAN is usually too narrow, so it needn't be nearer the real one than the gap without."], "caution": "The crystal's structure or ground state is in some doubt; see the notes after the results.", "structure": {"cell": {"a": 12.347, "b": 7.745, "c": 11.315, "beta": 103.21}, "sites": [["Ba", "4e", 0.0544, 0.2491, 0.39], ["Ba", "4e", 0.2692, 0.729, 0.9432], ["Bi", "4e", 0.4975, 0.5014, 0.7311], ["V", "4e", 0.1818, 0.0197, 0.1749], ["V", "4e", 0.1863, 0.0195, 0.6699], ["V", "4e", 0.4018, 0.2454, 0.4759], ["O", "4e", 0.1058, 0.556, 0.7683], ["O", "4e", 0.1117, 0.5607, 0.0396], ["O", "4e", 0.1242, 0.555, 0.5366], ["O", "4e", 0.1312, 0.5577, 0.2802], ["O", "4e", 0.1671, 0.2498, 0.6679], ["O", "4e", 0.2824, 0.1375, 0.4465], ["O", "4e", 0.3134, 0.5596, 0.723], ["O", "4e", 0.3193, 0.5535, 0.187], ["O", "4e", 0.378, 0.0422, 0.9743], ["O", "4e", 0.481, 0.2037, 0.3667], ["O", "4e", 0.4861, 0.1957, 0.6205]], "relaxed_in": "r²SCAN", "starting_structure": "a calculated one from the Materials Project"}, "values": {"bulk_modulus_GPa": 63.0, "shear_modulus_GPa": 23.9, "young_modulus_GPa": 63.7, "poisson_ratio": 0.33, "elastically_stable": true, "elastic_constants_GPa": {"C11": 120, "C12": 42.1, "C13": 33.6, "C22": 148, "C23": 42.6, "C33": 82.9, "C44": 14.1, "C55": 19.4, "C66": 25.4, "C15": 15.4, "C25": -0.4, "C35": -5.8, "C46": 5.1}, "density_g_per_cm3": 5.12, "hydrostatic_bulk_modulus_GPa": 60.9, "bulk_modulus_bounds_GPa": [60.9, 65.2], "shear_modulus_bounds_GPa": [20.6, 27.2], "universal_anisotropy_index": 1.7, "bulk_over_shear_modulus": 2.63, "young_moduli_along_x_y_z_GPa": [85.7, 120, 61.9], "linear_compressibilities_along_x_y_z_per_TPa": [5.18, 2.88, 8.38], "longitudinal_sound_speed_km_per_s": 4.3, "transverse_sound_speed_km_per_s": 2.16, "mean_sound_speed_km_per_s": 2.42, "debye_temperature_K": 289, "minimum_lattice_thermal_conductivity_W_per_m_K": 0.77}, "ground_state": {"method": "r²SCAN", "program": "dft", "energy_above_hull_meV_per_atom": 0, "magnetic_order": "none"}, "notes_on_the_results": {"notes": ["The remaining notes are on the crystal's structure and ground state.", "Another structure of this formula, a measured one (COD 2002620) in space group P2_1/c too but with its atoms arranged differently, lies 14 meV per atom above the crystal.", "The ground state's band edges weren't searched for again with spin–orbit coupling, so its gap with that may be too wide.", "Without spin–orbit coupling, a wide gap in r²SCAN of an oxide of Bi is typically within about 10% of the measured edge of absorption."]}, "run_times": {"this_property": ["r²SCAN relaxation in a fixed cell for the elastic constants, 9 runs (68 atoms, 24 k-points): from 58 s (3 steps) to 2.9 min (7 steps) on 16 vCPUs (AMD EPYC), summing to 18 min."]}}